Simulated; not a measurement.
{"formula": "Rb2CaF4", "space_group": "I4/mmm", "property": "relaxed structure and formation energy", "method": {"name": "r²SCAN", "program": "dft", "known_error": "On oxides and halides in our tests, it missed measured formation enthalpies by 0.07 eV per atom and volumes by 1% on average. Its competing phases and elements may have used any of our builds. Put on one zero, their energies agreed within 0.13 meV per atom in nine of ten, but about one magnetic run in fifty ended in another state."}, "notes": ["A learned potential took the relaxation's first steps, and DFT finished it. No distortion of lower symmetry was looked for, except any that an order of spins or orbitals brings, so the crystal may be unstable against one.", "The hull is built from a list of measured and predicted phases of these elements, in the same method. Most of those were relaxed by a learned potential and then loosely by DFT, which in a few left the potential's cell as it was.", "A label such as F1 counts that element's sites, in the structure's order.", "The formation energy is relative to bcc Rb, fcc Ca and F₂ molecules.", "Our list of phases has no other structure of this formula, so none was compared.", "The gap of a halide in r²SCAN is typically 25 to 35% too narrow, by our tests."], "values": {"formation_energy_eV_per_atom": -3.472, "energy_above_hull_meV_per_atom": 6, "cohesive_energy_eV_per_atom": 4.49, "band_gap_eV": 6.8, "gap_is_direct": true, "least_direct_gap_eV": 6.8, "density_g_per_cm3": 3.48, "volume_Å3_per_atom": 19.59, "magnetic_order": "none", "dimensions_of_bonding": 3, "is_polar": false, "nearest_neighbours_Å": {"Ca–F": 2.21, "Rb–F": 2.72}, "neighbours": {"Rb": "9 F (1 at 2.72, 4 at 3.03 and 4 at 3.13 Å)", "Ca": "6 F (4 at 2.21 and 2 at 2.24 Å) [CaF₆ octahedron]", "F1": "2 Ca at 2.21 Å (180° apart) and 4 Rb at 3.03 Å", "F2": "1 Ca at 2.24 Å and 5 Rb (1 at 2.72 and 4 at 3.13 Å)"}, "shortest_distances_of_other_pairs_Å": {"Rb–Ca": 3.75}, "lowest_mixture_of_other_formulas": [{"formula": "RbCaF3", "space_group": "Pnma", "share_of_atoms": 0.714, "formation_energy_eV_per_atom": -3.722, "structure_is_by_analogy": true}, {"formula": "RbF", "space_group": "Fm-3m", "share_of_atoms": 0.286, "formation_energy_eV_per_atom": -2.87, "structure_is_from": "the Materials Project"}], "energy_above_that_mixture_meV_per_atom": 6}, "structure": {"cell": {"a": 4.418, "c": 14.05}, "sites": [["Rb", "4e", 0, 0, 0.3528], ["Ca", "2a", 0, 0, 0], ["F", "4c", 0, 0.5, 0], ["F", "4e", 0, 0, 0.1595]], "relaxed_in": "r²SCAN", "before_relaxation": {"source": "a calculated one, made by putting other elements into a structure from the Materials Project or the Crystallography Open Database and relaxing it with the learned potential PET-OMat", "space_group": "I4/mmm", "cell": {"a": 4.489, "c": 14.254}, "sites": [["Rb", "4e", 0, 0, 0.3517], ["Ca", "2a", 0, 0, 0], ["F", "4c", 0, 0.5, 0], ["F", "4e", 0, 0, 0.1596]]}}, "notes_on_the_results": {"notes": ["Through its 6 F, Ca shares corners with 4 Ca (Ca–F–Ca 180°). That count leaves out Rb.", "The relaxed crystal is itself among the listed phases, one built by analogy with a form of Rb₂MgF₄.", "No moments survive from a start with parallel spins.", "The band gap is direct, at Γ."]}, "run_times": {"relaxation_and_ground_state": ["The learned potential PET-MAD, first guess at the structure, which DFT may not use (7 atoms): 10 s on 4 vCPUs (Intel Xeon).", "r²SCAN single point, 2 runs (7 atoms): 4 s (288 k-points) and 6 s (75 k-points, spin-polarised) on 4 vCPUs.", "r²SCAN relaxation (7 atoms, 75 k-points, 4 steps): 7 s on 4 vCPUs (Intel Xeon 6975P-C).", "r²SCAN single point with band energies, 2 runs (7 atoms, 75 k-points): 3 s (bands at 7 k-points) and 7 s (bands at 54 k-points) on 4 vCPUs (Intel Xeon 6975P-C).", "Together these used 2.5 vCPU-minutes."]}}